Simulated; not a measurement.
{"step": "Si(CH3)(N(C(CH3)(NCH3))(CH3))* → Me-amd* + SiCH3*", "abbreviations": {"Me-amd": "N,N'-dimethylacetamidinate, C4H9N2"}, "face": "Co(0001)", "about": "Part of a network of reactions for the thermal atomic layer deposition of Co on itself. The slab was cut from the crystal at rev-vdW-DF2's lattice (a = 2.478, c = 4.003 Å), and is 6.0 Å thick, with its lowest 50% of atoms held. It's a magnet in rev-vdW-DF2, with up to 1.7 μB on an atom, and the learned potentials that proposed its structures take no spin. In rev-vdW-DF2's tests of this slab with Cl, CO and an adatom, a finer k-mesh than the energies' moved an energy of adsorption by up to 0.02 eV (1.2%), a wider cell (where the site was the same) by 0.01 eV (0.7%), and more held layers by 0.02 eV (0.9%), where the percentages are of those energies' mean size. r²SCAN+rVV10 makes the clean slab a stronger magnet than rev-vdW-DF2 does (1.80 μB an atom against 1.67), and can stand apart on it: counted from CH₄ and H₂, it puts a C atom 0.67 eV higher, against at most 0.13 on the pure metals without spin.", "method": "Plane-wave PAW DFT in our DFT code. rev-vdW-DF2 made the structures and vibrations, from starts that learned potentials proposed, and r²SCAN+rVV10, optB88-vdW and RPBE are single points on those structures. optB88-vdW is close kin to rev-vdW-DF2, so their agreement shows little, and RPBE has no dispersion, so it binds large fragments too weakly. A star marks what is adsorbed. Each fragment is alone in its cell on a clean face, where a film that grows is crowded and rough. Energies are electronic, with no zero-point energy unless they say so. The slab is Co64, with its lowest 32 atoms held, in a cell of 0.85 nm² by 22.5 Å, with a dipole correction. Its k-mesh is 2×2 shifted for structures and 3×3 shifted for energies, which are extrapolated from a Gaussian smearing of 0.2 eV. Each energy had a search for lower electronic states. rev-vdW-DF2's also tested for a magnet, and the other methods have spin only where it found one. Wavenumbers are with the slab held still, so by the reduced mass the stretch of a bond to one of its atoms is too low, by up to about half where that atom is much the lighter. Reactants and products are each at their lowest found, and apart, from runs that aren't among those timed here. Atoms count as bonded within 1.22 times the sum of their covalent radii plus 0.1 Å, and hollows of different stacking aren't told apart.", "search": "The learned potential PET-MAD began 18 scans and 40 guesses with the bonds half made, and refined the lowest, which it also tried at 24 other places. Another learned potential climbed from 32 copies of the lowest tops. DFT tried 4 of the lowest paths, and a lower one may exist. Moves between sites and conformers are taken to be faster than the step. One calculator jumped between all these structures, which is the likely cause of any warning on its trajectory's energy.", "known_errors": ["Against 15 barriers of small molecules on Ru, Rh, Ir and NiAl, derived from measurements (three are those of functionals that match molecular beams, one of them RPBE), the mean absolute error was 0.41 eV (46% of the mean size) in rev-vdW-DF2, 0.50 (55%) in r²SCAN+rVV10, 0.35 (39%) in optB88-vdW and 0.16 (18%) in RPBE. On average rev-vdW-DF2 put the 7 from the gas 0.56 eV (77%) too low, the 5 splittings on the surface 0.29 eV (31%) too low and the 3 recombinations 0.28 eV (22%) too high. In rev-vdW-DF2, 29 differences between them of over 0.2 eV (0.87 on average) were 58% off, and 86% had the right sign. So rev-vdW-DF2 missed our pass mark (0.2 eV and 25%, with differences under 50% off and 85% right in sign). RPBE met it. Trends between faces are barely tested. No measured case had a halogen, a precursor or a large ligand, or was on Mo or a silicide.", "A random 162 steps were searched again on PET-MAD alone, about three times as hard and from another seed. In rev-vdW-DF2 its top was over 0.1 eV lower (about 14% of a typical barrier) in 24, and that much higher in 11. Only 10 of the lower ones were converged saddles that lead to the products, and those were at most 0.5 eV lower.", "As a test of the program alone, VASP made r²SCAN+rVV10 single points on the same structures for 1099 steps of smaller fragments without spin. Its barriers differed from our DFT code's by a mean 0.004 eV (0.6% of their mean size), and by at most 0.03."], "outcome": "The top is a saddle that was converged on DFT's forces, with a negative curvature along its mode. DFT relaxations from its two sides gave the structures before and after it. Those could stop at 0.05 eV/Å, so either may be a shelf and no true minimum.", "top_above_the_reactants_eV": {"rev-vdW-DF2": 0.19, "r²SCAN+rVV10": 0.28, "optB88-vdW": 0.2, "RPBE": 0.23, "range": "0.09 eV, 40% of their mean size (0.09 eV without RPBE)"}, "reaction_energy_eV": {"rev-vdW-DF2": -0.13, "r²SCAN+rVV10": -0.08, "optB88-vdW": -0.09, "RPBE": -0.19, "range": "0.11 eV, 90% of their mean size (0.05 eV without RPBE)", "signs": "agree"}, "rates": {"about": "By transition-state theory, at kT/h over the highest in free energy of the top and the two sides, with no tunnelling, diffusion or count of equivalent paths. Where two fragments meet, a constant is per site, and is to be multiplied by both coverages. The adsorbate's atoms vibrate harmonically on a rigid slab, with imaginary modes and those under 50 cm⁻¹ raised to that, which understates the entropy of what is loosely bound.", "°C": [200, 300, 400], "forward": {"rev-vdW-DF2_zero_point_change_to_the_top_eV": -0.03, "rev-vdW-DF2_prefactor_over_the_top_at_300_°C_per_s": "7.6e+12", "log10_rate_constant_per_s": {"rev-vdW-DF2": [11.1, 11.5, 11.7], "r²SCAN+rVV10": [10.2, 10.7, 11.0], "optB88-vdW": [11.0, 11.4, 11.6], "RPBE": [10.7, 11.1, 11.4], "range": [0.9, 0.8, 0.7], "range_without_RPBE": [0.9, 0.8, 0.7]}}, "backward": {"rev-vdW-DF2_zero_point_change_to_the_top_eV": 0.01, "rev-vdW-DF2_prefactor_over_the_top_at_300_°C_per_s": "8.7e+11", "log10_rate_constant_per_s": {"rev-vdW-DF2": [8.4, 9.0, 9.5], "r²SCAN+rVV10": [8.0, 8.7, 9.2], "optB88-vdW": [8.8, 9.3, 9.7], "RPBE": [7.4, 8.2, 8.8], "range": [1.4, 1.1, 0.9], "range_without_RPBE": [0.8, 0.6, 0.5]}}}, "in_rev-vdW-DF2": {"apart": {"Si(CH3)(N(C(CH3)(NCH3))(CH3))*": "N to 1 Co (×2); Si to 3 Co", "Me-amd*": "N to 2 Co; N to 1 Co", "SiCH3*": "Si to 3 Co"}, "along_the_path": {"before": {"eV_against_the_top_on_the_structures_mesh": -0.21, "parting_N11–Si16_Å": 1.93, "bonded": "N to 1 Co (×2); Si to 3 Co"}, "top": {"eV_against_the_top_on_the_structures_mesh": 0.0, "parting_N11–Si16_Å": 2.6, "bonded": "N to 1 Co (×2); Si to 4 Co"}, "after": {"eV_against_the_top_on_the_structures_mesh": -0.07, "parting_N11–Si16_Å": 3.39, "bonded": "N to 1 Co (×2); Si to 3 Co"}}, "at_the_top": {"bonds_to_the_slab_Å": {"N5–Co(s)": [1.96], "N11–Co(s)": [1.99], "Si16–Co(s)": [2.16, 2.17, 2.56, 2.66]}, "own_bonds_Å": {"C1–N5": 1.46, "N5–C6": 1.33, "C6–C7": 1.51, "C6–N11": 1.35, "N11–C12": 1.46, "Si16–C17": 1.88}, "bader_charge_e": -0.01, "bader_charges_e": {"C1": 0.32, "N5": -1.1, "C6": 0.99, "C7": 0.01, "N11": -1.12, "C12": 0.31, "Si16": 1.14, "C17": -0.71}, "work_function_eV": {"clean": 5.21, "with_it": 3.47}, "d_band_centre_of_the_bonded_atoms_when_clean_eV": -1.39, "moment_of_the_cell_μB": {"clean": 106.89, "with_it": 105.13}, "largest_move_of_a_slab_atom_Å": 0.22, "wavenumbers_cm-1": "80i 44 64 93 98 114 124 152 168 201 206 220 235 244 248 274 310 363 430 522 546 604 697 718 736 800 947 1000 1018 1068 1078 1095 1122 1128 1200 1343 1353 1367 1389 1393 1400 1405 1421 1425 1428 1437 1458 1472 2869 2879 2919 2936 2941 2944 2949 2967 3014 3018 3025 3060", "structure_Å": "C1 0.00 0.00 2.83; H2 0.72 -0.62 2.28; H3 -0.11 -0.45 3.83; H4 0.44 1.01 2.93; N5 -1.26 0.02 2.09; C6 -2.37 0.33 2.75; C7 -2.31 0.93 4.13; H8 -3.05 1.74 4.23; H9 -1.32 1.36 4.34; H10 -2.53 0.19 4.91; N11 -3.57 0.14 2.16; C12 -4.78 0.51 2.90; H13 -4.73 0.22 3.96; H14 -4.97 1.60 2.84; H15 -5.64 0.00 2.45; Si16 -3.73 -2.40 1.65; C17 -3.64 -2.67 3.52; H18 -2.69 -2.30 3.92; H19 -4.48 -2.19 4.04; H20 -3.70 -3.76 3.69; Co(s) -1.22 -0.28 0.15; Co(s) -3.74 -0.29 0.22; Co(s) -2.38 -2.46 -0.05; Co(s) -3.73 -4.52 0.05; Co(s) -5.09 -2.45 -0.03"}}, "run_times": ["a search for a fragment's poses with the learned potential PET-MAD (84 atoms): 993 s on 16 vCPUs (Intel Xeon).", "a search for a step's saddles with the learned potential PET-MAD (84 atoms): 1,615 s on 16 vCPUs (Intel Xeon).", "rev-vdW-DF2 search for a saddle and its ends in our DFT code, with the learned potential PET-MAD choosing the steps, 2 runs (84 atoms): 477 to 1,502 s each on 16 vCPUs (AMD EPYC).", "rev-vdW-DF2 relaxation of a slab in our DFT code (64 atoms): 82 s on 16 vCPUs (Intel Xeon).", "rev-vdW-DF2 single point on a slab in our DFT code, with a search for lower electronic states, 3 runs (64 to 84 atoms): 138 to 294 s each on 16 vCPUs (AMD EPYC, Intel Xeon).", "r²SCAN+rVV10 single point on a slab in our DFT code, with a search for lower electronic states, 2 runs (64 to 84 atoms): 241 to 1,717 s each on 16 vCPUs (AMD EPYC, Intel Xeon).", "optB88-vdW single point on a slab in our DFT code, with a search for lower electronic states, 2 runs (64 to 84 atoms): 246 to 277 s each on 16 vCPUs (Intel Xeon).", "RPBE single point on a slab in our DFT code, with a search for lower electronic states, 2 runs (64 to 84 atoms): 124 to 367 s each on 16 vCPUs (AMD EPYC, Intel Xeon).", "searches for saddles and their ends with a learned potential, and not DFT (84 atoms): 28 s on one shared H100.", "rev-vdW-DF2 force constants of an adsorbate by finite differences in our DFT code, 4 runs (84 atoms): 745 to 3,326 s each on 16 vCPUs (AMD EPYC, Intel Xeon)."]}